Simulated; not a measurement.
{"formula": "BaCl2·H2O", "space_group": "Pnma", "property": "point defect", "of": {"defect": "F on O's site"}, "method": {"name": "HSE06 supercell at one k-point, with the atoms held where r²SCAN left them after a search in PBEsol, and corrected for its size", "program": "VASP 6.6.1, with our DFT code for the band gap and the permittivities, and pydefect 0.10.1 for the correction"}, "notes": ["Charges from +1 to −1 were calculated, in a supercell of 72 atoms whose images lie 10.2 Å apart. There, at one mean-value k-point, away from Γ, VASP relaxed twelve defect structures with PBEsol, and then, with r²SCAN, the best at each charge that the defect held. A relaxation stops, often at its first step in the second functional, once it is predicted to gain under 4 meV more in the first or 8 meV in the second, and that gain is counted. One that runs out of steps may have up to 50 meV left. The size correction (after Kumagai and Oba) uses a static permittivity of 7.0 to 11.5 by axis.", "Only the nearest neighbours are listed, so longer bonds may be left out.", "The remaining notes are on the crystal's structure and ground state.", "The gap in r²SCAN is typically 20 to 30% too narrow, by our tests."], "caution": "Some of these results are doubtful; see the notes after them.", "values": {"host_band_gap_eV": 6.62, "stable_charges": [1, -1], "transition_levels": [{"charges": "+1/-1", "above_valence_band_eV": 3.01, "below_conduction_band_eV": 3.61}]}, "structure": {"cell": {"a": 11, "b": 4.515, "c": 9.124}, "sites": [["Ba", "4c", 0.1916, 0.25, 0.1013], ["O", "4c", 0.1535, 0.25, 0.5912], ["H", "4c", 0.0824, 0.25, 0.6551], ["H", "4c", 0.1185, 0.25, 0.494], ["Cl", "4c", 0.3783, 0.25, 0.8297], ["Cl", "4c", 0.3967, 0.25, 0.377]], "relaxed_in": "r²SCAN", "starting_structure": "a calculated one from the Materials Project"}, "ground_state": {"method": "r²SCAN", "program": "our DFT code", "energy_above_hull_meV_per_atom": 1, "magnetic_order": "none"}, "notes_on_the_results": {"notes": ["VASP then ran HSE06 on three of the defect's structures and on the perfect cell, with the atoms held. Those are the states that were stable in r²SCAN or might become so, and the hybrid hasn't tested any other charge. The valence-band top is the perfect cell's highest level, moved by r²SCAN's step from its k-point to the true top, and the gap of 6.6 eV is HSE06's by our DFT code.", "As the Fermi level rises through the gap, the defect's charge goes from +1 to −1. (+1/−1) lies 3.01 eV above the valence-band top and 3.61 eV below the conduction-band bottom. It takes more than one electron at once (negative U), and there the charge 0 lies 1.65 eV higher.", "Counting from the valence-band top, the study from r²SCAN's energies, in the same gap, has (+1/−1) at 2.89 eV.", "At a charge of +1, it has 1 H at 1.02 Å, where O had 2 H at 0.97 Å (of which 1 H is now 1.61 Å away), and lies 0.3 Å off the site, and 2 H atoms have moved 0.8 Å off their sites. At a charge of −1, it has 1 H at 2.04 Å and 2 Ba at 2.49 Å, where O had 2 H at 0.97 Å (of which 1 H is now 2.79 Å away), and lies 0.4 Å off the site, and 2 H atoms have moved 1.7 to 2.0 Å off their sites.", "HSE06 often makes so wide a gap too narrow, by a few tenths of an eV or, in the widest, by over 2 eV, so levels may lie further from one edge or both than is given, and one just inside the true gap may be missed."], "on_the_method": {"known_error": "Twenty donors' levels were 0.13 eV from measured ones on average, but the eight deeper than 0.1 eV were 0.3 off and the worst 1.2."}}, "run_times": {"this_property": ["Our DFT code, r²SCAN single point (24 atoms, 24 k-points): 13 s on 4 vCPUs (AMD EPYC).", "Our DFT code, HSE06 single point with band energies (24 atoms, 12 k-points, bands at 2 k-points): 88 s on 16 vCPUs (AMD EPYC).", "Our DFT code, r²SCAN single point with band energies (24 atoms, 48 k-points, bands at 4 k-points): 22 s on 4 vCPUs (AMD EPYC).", "Our DFT code, r²SCAN DFPT Γ-point phonons, permittivity and Born charges with their ground state (24 atoms, 24 k-points, further k-points of its own for the field's response): 49 s on 16 vCPUs (AMD EPYC).", "pydefect, finite-size charge corrections, 13 runs: 2 to 3 s each on 4 vCPUs, summing to 27 s.", "Its runs, timed or not, include those on the perfect crystal, and the semilocal search for the defect's structures."]}}